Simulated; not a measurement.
{"formula": "C2H10Cl4N2Zn", "space_group": "P2_12_12_1", "property": "relaxed structure and formation energy", "method": {"name": "r²SCAN+rVV10", "program": "dft", "known_error": "On molecular and organic crystals with hydrogen in our tests, none with a Hubbard U, it put 14 formation energies 0.1 eV per atom below their measured enthalpies, and made volumes 5% too small, on average. Its competing phases and elements may have used any of our builds. Put on one zero, their energies agreed within 0.13 meV per atom in nine of ten, but about one magnetic run in fifty ended in another state."}, "notes": ["The hull is built from a list of measured and predicted phases of these elements, in the same method. Most of those were relaxed by a learned potential and then loosely by DFT, which in a few left the potential's cell as it was.", "The formation energy leaves out zero-point energy, which matters with so much hydrogen, and in our tests those of compounds rich in N–H bonds lay 0.06 to 0.19 eV per atom below their measured enthalpies.", "The cohesive energy is relative to free atoms, and not to free molecules.", "An organic compound can lie far above the hull and still keep, since its bonds change only over high barriers.", "The groups are judged by their atoms' distances, and leave out bonds to metals.", "A label such as N1 counts that element's sites, in the structure's order.", "The formation energy is relative to N₂ molecules, H₂ molecules, hcp Zn, graphite and Cl₂ molecules.", "Our list of phases has no other structure of this formula, so none was compared.", "In a crystal of molecules, the gap in r²SCAN+rVV10 was typically 35 to 45% narrower than by G₀W₀ in our tests."], "structure": {"cell": {"a": 8.696, "b": 9.698, "c": 10.904}, "sites": [["N", "4a", 0.061, 0.0841, 0.3408], ["N", "4a", 0.0965, 0.1504, 0.8356], ["H", "4a", 0.002, 0.1602, 0.8923], ["H", "4a", 0.0441, 0.5765, 0.2013], ["H", "4a", 0.0436, 0.075, 0.434], ["H", "4a", 0.058, 0.1344, 0.7475], ["H", "4a", 0.1053, 0.1805, 0.3199], ["H", "4a", 0.1018, 0.8774, 0.2997], ["H", "4a", 0.1565, 0.2415, 0.8398], ["H", "4a", 0.123, 0.9393, 0.87], ["H", "4a", 0.194, 0.9975, 0.2008], ["H", "4a", 0.2237, 0.0508, 0.9716], ["Zn", "4a", 0.2429, 0.5524, 0.911], ["C", "4a", 0.165, 0.9743, 0.2959], ["C", "4a", 0.1928, 0.0326, 0.8761], ["Cl", "4a", -0.0016, 0.4652, 0.8946], ["Cl", "4a", 0.105, 0.6369, 0.4186], ["Cl", "4a", 0.2164, 0.345, 0.2262], ["Cl", "4a", 0.2277, 0.2952, 0.5636]], "relaxed_in": "r²SCAN+rVV10", "before_relaxation": {"source": "a measured one from the Crystallography Open Database", "space_group": "P2_12_12_1", "cell": {"a": 8.832, "b": 9.811, "c": 11.089}, "sites": [["N", "4a", 0.0644, 0.0743, 0.3418], ["N", "4a", 0.0903, 0.1472, 0.8351], ["H", "4a", 0.0063, 0.1475, 0.8795], ["H", "4a", 0.0159, 0.5779, 0.2065], ["H", "4a", 0.035, 0.0517, 0.4159], ["H", "4a", 0.0666, 0.1313, 0.7584], ["H", "4a", 0.1095, 0.1554, 0.3435], ["H", "4a", 0.1226, 0.8825, 0.291], ["H", "4a", 0.136, 0.2277, 0.8411], ["H", "4a", 0.1402, 0.9526, 0.8811], ["H", "4a", 0.206, 0.9955, 0.2156], ["H", "4a", 0.2268, 0.0604, 0.9601], ["Zn", "4a", 0.2461, 0.5531, 0.9082], ["C", "4a", 0.1725, 0.9704, 0.2959], ["C", "4a", 0.1931, 0.0392, 0.879], ["Cl", "4a", 0.0065, 0.4635, 0.8954], ["Cl", "4a", 0.099, 0.6303, 0.4151], ["Cl", "4a", 0.2162, 0.3397, 0.2288], ["Cl", "4a", 0.2284, 0.2983, 0.5602]]}}, "values": {"formation_energy_eV_per_atom": -0.655, "energy_above_hull_meV_per_atom": 54, "cohesive_energy_eV_per_atom": 3.57, "band_gap_eV": 5.61, "gap_is_direct": true, "least_direct_gap_eV": 5.61, "density_g_per_cm3": 1.95, "volume_Å3_per_atom": 12.1, "magnetic_order": "none", "covalent_groups_of_non_metals_per_formula_unit": {"C2H10N2": 1}, "dimensions_of_bonding": 0, "is_polar": false, "nearest_neighbours_Å": {"N–H": 1.03, "H–C": 1.09, "H–Cl": 2.13, "Zn–Cl": 2.24}, "neighbours": {"N1 and N2": "3 H at 1.03 to 1.04 Å and 1 C at 1.48 Å", "H1, H2 and H4": "1 N at 1.03 Å, facing 1 Cl at 2.27 to 2.50 Å (N–H···Cl 127 to 149°)", "H3 and H5": "1 N at 1.03 to 1.04 Å, facing 1 Cl at 2.13 to 2.18 Å (N–H···Cl 156 to 162°)", "H6, H8, H9 and H10": "1 C at 1.09 Å", "H7": "1 N at 1.03 Å, facing 1 Cl at 2.54 Å (N–H···Cl 146°)", "Zn": "4 Cl at 2.24 to 2.30 Å [ZnCl₄ tetrahedron, angles 104 to 116°]", "C1 and C2": "2 H at 1.09 Å (109° apart), 1 N at 1.48 Å and 1 C at 1.52 Å (N–C–C 109 to 110°)", "Cl1 and Cl3": "1 H at 2.13 to 2.18 Å (bonded to another atom) and 1 Zn at 2.28 to 2.30 Å", "Cl2 and Cl4": "1 Zn at 2.24 to 2.26 Å"}, "lowest_mixture_of_other_formulas": [{"formula": "(NH4)3ZnCl5", "space_group": "Pnma", "share_of_atoms": 0.737, "formation_energy_eV_per_atom": -0.814, "structure_is_from": "the Materials Project"}, {"formula": "CH4", "space_group": "I-43m", "share_of_atoms": 0.132, "formation_energy_eV_per_atom": -0.258, "structure_is_from": "the Materials Project"}, {"formula": "C", "share_of_atoms": 0.079}, {"formula": "ZnCl2", "space_group": "P4_2/nmc", "share_of_atoms": 0.053, "formation_energy_eV_per_atom": -1.424, "structure_is_from": "the Materials Project"}], "energy_above_that_mixture_meV_per_atom": 54}, "measured": ["Measured at 298 K: a = 8.832 Å, b = 9.811 Å and c = 11.089 Å (Harrison, Acta Crystallographica E, 2005; COD 2206874). The relaxed volume is 4.3% smaller. In the measured cell, the relaxed fractional coordinates put every atom but H within 0.11 Å of its measured place, and every H within 0.37 Å. A measured place of H is often rough, above all where it was found with X-rays, which hardly see H and put it too near the atom that it is bonded to.", "Measured: volume 12.64 Å³/atom (298 K, diffraction)."], "notes_on_the_results": {"notes": ["DFT reaches this structure both by itself and after a learned potential has taken the relaxation's first steps. No distortion of lower symmetry was looked for, except any that an order of spins or orbitals brings, so the crystal may be unstable against one.", "The strongest bonds, judged by their lengths, form separate C₂H₁₀N₂ and ZnCl₄ groups, and the shortest contact between those is H–Cl at 2.13 Å. Between atoms other than H it is N–Cl at 3.13 Å.", "The relaxed crystal is itself among the listed phases, and the Materials Project or the COD lists a sample in its space group.", "No moments survive from a start with parallel spins.", "The band gap is direct, at Γ."]}, "run_times": {"relaxation_and_ground_state": ["The learned potential PET-MAD, first guess at the structure, which DFT may not use (76 atoms): 31 s on 4 vCPUs (AMD EPYC).", "r²SCAN+rVV10 single point, 2 runs (76 atoms, 12 k-points, spin-polarised): 16 to 26 s each on 16 vCPUs.", "r²SCAN+rVV10 relaxation, 3 runs (76 atoms): from 15 s (54 k-points, 2 steps) to 27 s (12 k-points, 10 steps) on 16 vCPUs, summing to 67 s.", "r²SCAN+rVV10 single point with band energies, 2 runs (76 atoms, 3×3×3 k-mesh): 21 s (bands at 4 k-points) and 25 s (bands at 47 k-points) on 16 vCPUs.", "Together these used 43 vCPU-minutes."]}}